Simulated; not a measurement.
{"material": "P-3m1 PtSe₂(0001) on P-3m1 BaMg₂Bi₂(0001)", "family": "metals on semiconductors and insulators", "design": {"substrate": "BaMg2Bi2", "film": "PtSe2", "fit": 1}, "method": "One abrupt interface between two stoichiometric slabs in vacuum, at 0 K, with the film strained to the substrate. Indices are on the axes of each space group's standard setting. Each crystal was relaxed beforehand in r²SCAN+rVV10 in VASP. The learned potential PET-MAD ranked its faces and endings, and with D3 chose the arrangement, and but for magnetic metals and some other magnets set the film's thinning and inner displacements and each slab's far face, which DFT holds as they are. r²SCAN+rVV10 in our DFT code (PAW, 480 eV, dipole correction) relaxed up to 6 Å on each side of the interface, and the same atoms of each slab alone, for up to three pairs of endings. The values are those of the pair with the highest work of separation less the cost of its two cuts, which is the potential's less what the bare slabs gain in DFT. Band edges are those of the unstrained bulk crystals in HSE06, plus any spin–orbit shift, lined up by the atoms' potentials in each slab's middle, and followed to the interface along any field there. The spin–orbit shifts of BaMg₂Bi₂ are HSE06's own, on that build. They're how far the whole zone's edges move, against the mean potential, when the coupling is turned on.", "check_against_measurements": {"summary": "The barriers were compared with published measurements on 249 pairs, whatever face was measured and with a pair's two barriers related by its measured gap, and were 0.45 eV off for electrons and 0.53 for holes (root mean square), with the largest misses on wide gaps. Their differences between two substrates under one metal beat predicting none, though for electrons only narrowly without the gaps of over 5 eV, but those between two metals on one substrate didn't: they were 0.44 eV off against 0.38, though 70% of those measured at 0.2 eV or more had the right sign. The works were compared with those of 62 pairs, mostly from liquid drops on ceramics or glass and then raised by 28% (the median by which the solid metals' calculated surface energies exceed their liquids' measured surface tensions), and were 0.76 J/m² too high on average, most of all on nitrides, SiC and diamond, and their differences were worse than predicting none (1.04 against 0.54 J/m²). The dipole is unchecked. Where two metals' barriers were calculated to differ by 0.65 eV or more, the measured difference was typically a third of that, so a ranking of metals is the calculation's, and may not hold in real contacts. The 25 electron barriers that were calculated at 0.6 eV or less, with 1.5 eV or more for holes, were 0.5 eV too low on average. About a fifth of the library was added after this comparison: most of its magnets, ordered alloys and semimetals, every crystal of over 24 atoms, and those with Pr, Nd or a noble gas. Eleven electron barriers with those metals, seven of them Cr's, were then 0.77 eV off, or 0.43 without Cr on BN, which was 2.2 eV too low. Three more were stopped unfinished.", "properties": {"electron barrier": {"bar": "missed, with an error in a change of substrate of 0.63 eV, against a bar of 0.40 and 1.31 for predicting no change", "least_change_taken_as_resolved": "0.65 eV"}, "hole barrier": {"bar": "missed, with an error in a change of substrate of 0.80 eV, against a bar of 0.40 and 1.71 for predicting no change", "least_change_taken_as_resolved": "0.8 eV"}}, "failed": {"a barrier's change between two metals on one substrate": "an error of 0.44 eV, against a bar of 0.40 and 0.38 for predicting no change", "work of separation": "an error in a change of 1.04 J/m², against a bar of 0.45 and 0.54 for predicting no change"}}, "known_limit": "Against measurements of liquid metals on crystals with a gap, this method's works of separation did worse than predicting no change. They are those of ideal, clean faces, and can be many times the measured ones, above all on diamond, SiC and nitrides.", "warnings": ["Nothing tests how far the two crystals would react in time, or whether this interface could be grown. Other faces, endings or oxygen contents can give very different values."], "caution": "Some of these results are doubtful; see the notes after them.", "substrate": {"formula": "BaMg2Bi2", "space_group": "P-3m1", "lattice_lengths_A": [4.86, 4.86, 8.248], "face": "(0001)", "cells_in_the_ending": 1, "outer_planes_before_relaxing": "Mg, Bi at 0.9 Å", "on_the_relaxed_bare_face": "each element's outermost atom lies at a depth of 0.0 Å for Mg, 0.6 Å for Bi and 2.9 Å for Ba", "hse06_gap_eV": 0.49, "r2scan_rvv10_gap_without_spin_orbit_coupling_eV": 1.05, "spin_orbit_coupling_included": true, "bare_ionisation_energy_eV": 3.5, "bare_electron_affinity_eV": 3.02}, "film": {"formula": "PtSe2", "space_group": "P-3m1", "lattice_lengths_A": [3.73, 3.73, 5.346], "face": "(0001)", "cells_in_the_ending": 1, "outer_planes_before_relaxing": "Se, Pt at 1.3 Å, Se at 2.6 Å", "on_the_relaxed_bare_face": "each element's outermost atom lies at a depth of 0.0 Å for Se and 1.3 Å for Pt", "note": "The lattice lengths are the unstrained crystal's, and the bare levels the strained film's.", "bare_work_function_eV": 4.94}, "fit": "7 cells of PtSe₂(0001) on 4 of BaMg₂Bi₂(0001), with [1-540] along [11-20], in 81.8 Å² and 123 atoms; the film is strained by −1.5% and −1.5% in the plane and +2.5% along its normal", "values": {"electron_barrier_eV": null, "hole_barrier_eV": null, "work_of_separation_J_per_m2": 0.5, "shortest_distance_across_A": 2.73, "interface_dipole_eV": null}, "standard_errors": {"electron_barrier_eV": null, "hole_barrier_eV": null, "interface_dipole_eV": null}, "definitions": {"electron_barrier_eV": "The substrate's conduction edge less the Fermi level.", "hole_barrier_eV": "The Fermi level less the substrate's valence edge.", "work_of_separation_J_per_m2": "The energy to part the interface into two relaxed slabs, with the film still strained.", "shortest_distance_across_A": "The shortest distance between an atom of the substrate and one of the film.", "interface_dipole_eV": "How far joining raises the film's levels against the substrate's, from where a common vacuum level puts them.", "standard_errors": "Rough allowances for tied endings, a field in a slab, charge in r²SCAN's bands or a semimetal's gap on the k-mesh. They aren't statistical, and leave out the method's own error."}, "search": ["the learned potential PET-MAD, with D3's dispersion, relaxed 32 placings, and has a work of separation of 0.64 J/m² for this one", "BaMg₂Bi₂ ends, before relaxing and in one cell of its face, in Mg, Bi at 0.9 Å", "PtSe₂ ends, before relaxing and in one cell of its face, in Se, Pt at 1.3 Å, Se at 2.6 Å"], "other_endings": [], "bonding": "shortest distance across 2.73 Å (Se–Mg, the film's atom first); contacts within 1.17 times their covalent radii and 0.7 Å of both atoms' shortest: Se–Mg 3.7 per nm² at 2.73–2.75 Å", "structure": {"cell_A": [[9.721, 0.0, 0.0], [-4.86, 8.419, 0.0], [0.0, 0.0, 51.84]], "symbols": "Mg Bi Ba Bi Mg Mg Bi Ba Bi Mg Mg Bi Ba Bi Mg Mg Bi Ba Bi Mg Mg Bi Ba Bi Mg Mg Bi Ba Bi Mg Mg Bi Ba Bi Mg Mg Bi Ba Bi Mg Mg Bi Ba Bi Mg Mg Bi Ba Bi Mg Mg Bi Ba Bi Mg Mg Bi Ba Bi Mg Se Pt Se Se Pt Se Se Pt Se Se Pt Se Se Pt Se Se Pt Se Se Pt Se Se Pt Se Se Pt Se Se Pt Se Se Pt Se Se Pt Se Se Pt Se Se Pt Se Se Pt Se Se Pt Se Se Pt Se Se Pt Se Se Pt Se Se Pt Se Se Pt Se", "substrate_atoms": 60, "positions_from_the_learned_potential_A": [[2.43, 1.41, 6.7], [-0.0, 2.81, 7.25], [0.0, 0.0, 9.55], [2.43, 1.4, 11.75], [0.0, 2.81, 12.69], [2.43, 1.4, 14.7], [0.0, 2.81, 15.63], [0.0, 0.0, 17.82], [2.43, 1.4, 20.0], [0.0, 2.81, 20.93], [2.43, 1.4, 22.95], [0.0, 2.81, 23.88], [-0.0, 0.02, 26.14], [2.46, 1.38, 28.19], [0.1, 2.8, 29.07], [-0.0, 5.61, 6.7], [-2.43, 7.02, 7.25], [-2.43, 4.21, 9.55], [0.0, 5.61, 11.75], [-2.43, 7.02, 12.69], [0.0, 5.61, 14.7], [-2.43, 7.02, 15.63], [-2.43, 4.21, 17.82], [0.0, 5.61, 20.0], [-2.43, 7.02, 20.93], [0.0, 5.61, 22.95], [-2.43, 7.02, 23.88], [7.26, 4.2, 26.14], [-0.04, 5.57, 28.19], [-2.42, 7.0, 29.17], [7.29, 1.41, 6.7], [4.86, 2.81, 7.25], [4.86, 0.0, 9.55], [7.29, 1.4, 11.75], [4.86, 2.81, 12.69], [7.29, 1.4, 14.7], [4.86, 2.81, 15.63], [4.86, 0.0, 17.82], [7.29, 1.4, 20.0], [4.86, 2.81, 20.93], [7.29, 1.4, 22.95], [4.86, 2.81, 23.88], [0.01, 8.4, 26.14], [7.28, 1.39, 28.43], [4.78, 2.9, 29.08], [4.86, 5.61, 6.7], [2.43, 7.02, 7.25], [2.43, 4.21, 9.55], [4.86, 5.61, 11.75], [2.43, 7.02, 12.69], [4.86, 5.61, 14.7], [2.43, 7.02, 15.63], [2.43, 4.21, 17.82], [4.86, 5.61, 20.0], [2.43, 7.02, 20.93], [4.86, 5.61, 22.95], [2.43, 7.02, 23.88], [2.43, 4.21, 26.11], [4.85, 5.65, 28.2], [2.37, 6.91, 29.08], [3.04, 2.2, 45.14], [5.13, 1.8, 43.8], [3.74, 0.19, 42.48], [3.03, 2.2, 39.74], [5.12, 1.8, 38.4], [3.73, 0.2, 37.07], [3.01, 2.21, 34.3], [5.11, 1.78, 33.0], [3.72, 0.15, 31.6], [0.26, 4.6, 45.14], [2.35, 4.2, 43.8], [0.96, 2.6, 42.48], [0.26, 4.61, 39.74], [2.34, 4.21, 38.4], [0.95, 2.6, 37.07], [0.3, 4.62, 34.3], [2.35, 4.2, 32.92], [0.9, 2.6, 31.64], [-0.43, 1.0, 45.14], [1.65, 0.59, 43.8], [5.12, 7.41, 42.48], [-0.44, 1.0, 39.74], [1.65, 0.6, 38.4], [5.12, 7.41, 37.07], [-0.42, 1.01, 34.32], [1.64, 0.58, 32.96], [5.16, 7.4, 31.61], [-2.51, 7.01, 45.14], [-0.43, 6.61, 43.8], [-1.82, 5.0, 42.48], [-2.52, 7.01, 39.74], [-0.44, 6.61, 38.4], [-1.83, 5.01, 37.07], [-2.51, 7.0, 34.28], [-0.43, 6.62, 32.96], [-1.84, 5.04, 31.6], [6.51, 3.4, 45.14], [-1.12, 3.0, 43.8], [7.21, 1.4, 42.48], [6.51, 3.4, 39.74], [-1.13, 3.0, 38.4], [7.2, 1.4, 37.07], [6.5, 3.4, 34.32], [-1.14, 3.02, 32.99], [7.21, 1.39, 31.69], [0.96, 8.21, 45.14], [3.04, 7.81, 43.8], [1.65, 6.21, 42.48], [0.95, 8.21, 39.74], [3.03, 7.81, 38.4], [1.65, 6.21, 37.07], [0.96, 8.2, 34.32], [3.06, 7.81, 33.0], [1.69, 6.26, 31.64], [3.74, 5.81, 45.14], [5.82, 5.41, 43.8], [4.43, 3.8, 42.48], [3.73, 5.81, 39.74], [5.81, 5.41, 38.4], [4.42, 3.8, 37.07], [3.74, 5.76, 34.3], [5.83, 5.39, 32.96], [4.46, 3.75, 31.64]], "relaxed_positions_A": [[2.43, 1.41, 6.7], [-0.0, 2.81, 7.25], [0.0, 0.0, 9.55], [2.43, 1.4, 11.75], [0.0, 2.81, 12.69], [2.43, 1.4, 14.7], [0.0, 2.81, 15.63], [0.0, 0.0, 17.82], [2.43, 1.4, 20.0], [0.0, 2.81, 20.93], [2.43, 1.4, 22.95], [0.0, 2.81, 23.88], [0.01, 0.01, 26.07], [2.46, 1.38, 28.28], [0.06, 2.8, 29.06], [-0.0, 5.61, 6.7], [-2.43, 7.02, 7.25], [-2.43, 4.21, 9.55], [0.0, 5.61, 11.75], [-2.43, 7.02, 12.69], [0.0, 5.61, 14.7], [-2.43, 7.02, 15.63], [-2.43, 4.21, 17.82], [0.0, 5.61, 20.0], [-2.43, 7.02, 20.93], [0.0, 5.61, 22.95], [-2.43, 7.02, 23.88], [7.27, 4.21, 26.07], [-0.04, 5.59, 28.26], [-2.43, 7.0, 29.26], [7.29, 1.41, 6.7], [4.86, 2.81, 7.25], [4.86, 0.0, 9.55], [7.29, 1.4, 11.75], [4.86, 2.81, 12.69], [7.29, 1.4, 14.7], [4.86, 2.81, 15.63], [4.86, 0.0, 17.82], [7.29, 1.4, 20.0], [4.86, 2.81, 20.93], [7.29, 1.4, 22.95], [4.86, 2.81, 23.88], [-0.0, 8.4, 26.07], [7.28, 1.4, 28.35], [4.82, 2.88, 29.07], [4.86, 5.61, 6.7], [2.43, 7.02, 7.25], [2.43, 4.21, 9.55], [4.86, 5.61, 11.75], [2.43, 7.02, 12.69], [4.86, 5.61, 14.7], [2.43, 7.02, 15.63], [2.43, 4.21, 17.82], [4.86, 5.61, 20.0], [2.43, 7.02, 20.93], [4.86, 5.61, 22.95], [2.43, 7.02, 23.88], [2.43, 4.21, 26.08], [4.86, 5.66, 28.27], [2.38, 6.95, 29.07], [3.05, 2.18, 45.17], [5.14, 1.78, 43.84], [3.74, 0.18, 42.52], [3.04, 2.19, 39.77], [5.13, 1.78, 38.44], [3.74, 0.18, 37.1], [3.03, 2.23, 34.31], [5.12, 1.79, 33.01], [3.71, 0.15, 31.61], [0.27, 4.59, 45.17], [2.36, 4.19, 43.84], [0.97, 2.58, 42.52], [0.27, 4.59, 39.77], [2.35, 4.19, 38.44], [0.96, 2.59, 37.1], [0.31, 4.61, 34.31], [2.36, 4.2, 32.93], [0.92, 2.59, 31.64], [-0.42, 0.98, 45.17], [1.66, 0.58, 43.84], [5.13, 7.39, 42.52], [-0.43, 0.98, 39.77], [1.65, 0.58, 38.44], [5.13, 7.4, 37.1], [-0.41, 1.0, 34.33], [1.65, 0.59, 32.99], [5.18, 7.4, 31.62], [-2.5, 6.99, 45.17], [-0.42, 6.59, 43.84], [-1.81, 4.99, 42.52], [-2.51, 7.0, 39.77], [-0.43, 6.6, 38.44], [-1.82, 4.99, 37.1], [-2.5, 7.01, 34.3], [-0.42, 6.61, 32.98], [-1.83, 5.05, 31.61], [6.52, 3.39, 45.17], [-1.11, 2.98, 43.84], [7.22, 1.38, 42.52], [6.51, 3.39, 39.77], [-1.12, 2.99, 38.44], [7.21, 1.38, 37.1], [6.51, 3.4, 34.32], [-1.12, 3.01, 33.02], [7.22, 1.4, 31.69], [0.97, 8.2, 45.17], [3.05, 7.8, 43.84], [1.66, 6.19, 42.52], [0.96, 8.2, 39.77], [3.04, 7.8, 38.44], [1.66, 6.19, 37.1], [0.96, 8.2, 34.33], [3.06, 7.8, 33.02], [1.68, 6.25, 31.64], [3.75, 5.79, 45.17], [5.83, 5.39, 43.84], [4.44, 3.79, 42.52], [3.74, 5.79, 39.77], [5.82, 5.39, 38.44], [4.43, 3.79, 37.1], [3.73, 5.76, 34.31], [5.84, 5.4, 32.98], [4.47, 3.77, 31.63]], "largest_force_eV_per_A": 0.011}, "notes_on_the_results": {"warnings": ["The Fermi level has reached r²SCAN's own valence band, whose carriers hold it back, so the barriers are less sure. The edges are read just behind the relaxed atoms.", "PtSe₂ has few states at its Fermi level, which its faces, strain or doping can therefore move, and it's calculated without spin–orbit coupling. On this k-mesh its slab shows a gap of 0.46 eV, within which that level is unsure, and the standard errors allow half of it.", "The calculated cell of PtSe₂ differs in shape from its measured one by over 5%, so the fit and the strains may not be the real crystal's.", "The comparison with measurements had no search of the whole zone, and took every spin–orbit shift from r²SCAN, so it doesn't test how the edges of BaMg₂Bi₂ are found here."], "why_null": "Values of electron_barrier_eV, hole_barrier_eV and interface_dipole_eV that aren't known to be sound are left out."}, "run_times": ["structure search with the learned potential PET-MAD and D3 (123 atoms): 113 s on 16 vCPUs (AMD EPYC).", "r²SCAN+rVV10 potentials and edges of a bulk crystal in our DFT code (5 atoms): 4 s on 16 vCPUs (AMD EPYC).", "HSE06 band edges of a bulk crystal in our DFT code (5 atoms): 9 s on 16 vCPUs (AMD EPYC).", "r²SCAN+rVV10 relaxation of a slab in our DFT code, 3 runs (60 to 123 atoms): 64 to 1,683 s each on 16 vCPUs (Intel Xeon).", "r²SCAN+rVV10 single point of a slab in our DFT code (123 atoms): 437 s on 60 vCPUs (Intel Xeon).", "r²SCAN+rVV10 single point of a slab in our DFT code, 2 runs (60 to 63 atoms): 119 to 181 s each on 16 vCPUs (AMD EPYC).", "HSE06 band edges of BaMg₂Bi₂, at listed points and over the zone, in our DFT code (5 atoms): 14 s on 16 vCPUs (Intel Xeon).", "HSE06 band edges of BaMg₂Bi₂ over the zone, without and with spin–orbit coupling, each started from r²SCAN, in our DFT code (5 atoms): 392 s on 16 vCPUs (Intel Xeon)."]}